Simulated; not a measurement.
{"material": "amorphous SiO₂/largely crystalline HfO₂ with an oxide layer of 50% Nb and 50% Tm, at 10.9×10¹⁴ cations/cm²", "family": "thinner and thicker dipole layers between amorphous silica and largely crystalline hafnia", "design": {"dopant": "Nb", "codopant": "Tm", "share": 50, "cations": 12}, "added_cations_1e14_per_cm2": {"Nb": 5.44, "Tm": 5.44}, "method": "Learned potentials made this structure. NEP89 quenched the two films, and PET-MAD relaxed them, and then, with every mass set to 25 u, melted the middle of the stack at 5000 K, held it at 3200 K for 4.5 ps, cooled it to 1400 K in 9 ps and then to 100 K, and relaxed it. r²SCAN in our DFT code at 500 eV (PAW, Γ point, dipole correction) then relaxed it for up to 12 steps, towards 0.12 eV/Å. Atoms tagged 0 stayed where the potentials put them, and those tagged 2 moved as one body. The undoped stacks' and crystalline oxides' values were calculated beforehand in our DFT code, with the same PAW files. A threshold shift is the vacuum step of a blank, which is the same stack with a layer of HfO₂, less this stack's. The learned potential is poor for open 4f shells, so it melted Lu in place of Tm, and only the DFT relaxation tells the two apart. There Tm is trivalent, with its 4f electrons held in the core, so their levels are left out of the gap. The blank's layer has as many cations as this one. What HSE06 adds to the blank is taken from a blank with eight. No cell was tested for whether bonds still join the silica to the hafnia.", "check_against_measurements": "At this dose the method failed its check. With La, Al and Y, mean shifts from the blank were 0.37 V off, where predicting no shift gives 0.29, though the three came out in the measured order. From the stack with no layer, which wasn't the check's zero, they were 0.20 V off. The measured values were interpolated or scaled from other doses, and the other elements and quantities are unchecked at this one. No measured shift was compared for Nb. No measured shift was compared for Tm.", "limits": "There is no silicon channel, gate metal or fixed charge, and the layer was put at the interface by hand. The potentials have no explicit long-range electrostatics. PET-MAD's energies favour large dipoles more than r²SCAN's do, so it probably exaggerates differences between layers. The slab's free faces can set its gap. The melt's height is fixed by an assumed volume for each oxide, which the added thickness mostly repeats.", "note": "This is one small glass. Its step scatters from glass to glass by 0.6 to 1.2 V, depending on the layer, so only the mean of many is a prediction. A state's shares are as our DFT code divides it among the atoms, and another division would give other shares.", "caution": "Some of these results are doubtful; see the notes after them.", "zero_of_the_shifts": "The blank only adds HfO₂ to HfO₂, which should shift nothing, yet its vacuum step lies 0.41 ± 0.05 V from that of the stack with no layer, for an unknown cause. So the zero of these shifts is unsure by about that much, and those from the blank were mostly more negative than the measured ones. This layer's mean shift is negative from the blank and positive from the stack with no layer, so the calculation doesn't show which way it moves a threshold.", "threshold_shift_of_all_cells_V": {"mean": -0.107, "standard_error": 0.078, "cells": 128, "mean_from_the_stack_with_no_layer": 0.303}, "r2SCAN": {"vacuum_step_hafnia_less_silica_eV": -1.98, "slab_gap_eV": 3.602, "highest_filled_state_shares": {"O": 0.96, "Si": 0.02, "Hf": 0.01, "Nb": 0.01, "Tm": 0.01}, "lowest_empty_state_shares": {"O": 0.32, "Si": 0.0, "Hf": 0.02, "Nb": 0.64, "Tm": 0.01}, "threshold_shift_V": 0.51, "largest_force_left_eV_per_angstrom": 0.165, "dopants": {"Nb": {"effective_coordination_number": 5.02, "oxygen_bond_angstrom": 1.956, "share_of_its_oxygens_on_Si": 0.11, "share_of_its_oxygens_on_Hf": 0.56}, "Tm": {"effective_coordination_number": 5.65, "oxygen_bond_angstrom": 2.249, "share_of_its_oxygens_on_Si": 0.39, "share_of_its_oxygens_on_Hf": 0.39}}, "Si_O_Si_bridges": 42, "oxygens_on_one_Si": 12, "O_O_bonds": 0}, "structure_from_the_learned_potentials": {"cell_angstrom": [10.5, 10.5, 31.0], "elements": "O O O O O Si Si O Si Si Si O Si Si O O O Si O Si Si O O Si Si Si O O O O O Si O O O O O O O O Si O O O Si O O O O O O O O Si O O O Si Si O Si Si Si O Si O Si O O O O O Hf O O O Hf O Hf O O O O O O O Hf O O O Hf Hf O O O O Hf O O O O O O Hf Hf O Hf O Hf O O Hf O O Hf Hf O O Hf O Hf O Hf O Hf O Hf O O Hf O Hf O O Hf O O O O O O O Hf Hf O Nb Tm O Tm O Tm O O O Tm Nb O Nb O O Nb O O O O O O O O O Tm O O Tm O O O Nb Nb O", "tags": "101011000000111100101101001100010011001110100001010111001011010010110110211222221212112212212221212111111112222111222112211211122212121221211211111111111111111111111111111111111111", "positions_angstrom": [[9.364, 7.891, 15.391], [6.463, 9.793, 5.413], [10.401, 7.361, 11.113], [7.145, 3.904, 5.794], [7.024, 3.784, 12.875], [9.255, 0.767, 9.135], [5.062, 9.721, 6.251], [4.737, 3.018, 6.337], [2.286, 0.317, 6.331], [1.471, 7.931, 7.6], [6.609, 5.971, 8.686], [3.157, 4.156, 8.067], [3.24, 6.932, 10.968], [0.229, 8.828, 10.396], [1.149, 8.316, 9.162], [2.922, 6.204, 17.661], [5.326, 6.929, 8.312], [5.747, 4.28, 6.529], [5.003, 9.554, 12.37], [3.699, 2.698, 7.527], [7.919, 7.063, 15.417], [5.244, 2.543, 11.215], [3.79, 0.089, 5.695], [5.968, 2.543, 12.655], [8.681, 3.822, 6.362], [6.807, 9.943, 8.681], [9.597, 9.804, 9.774], [2.969, 8.556, 10.931], [4.597, 8.189, 6.142], [6.177, 4.528, 8.08], [0.676, 4.201, 8.706], [3.969, 2.103, 10.303], [8.748, 3.639, 7.982], [8.982, 10.395, 5.474], [2.34, 6.35, 12.189], [6.951, 6.255, 10.259], [1.889, 9.407, 7.043], [8.011, 6.479, 7.966], [9.78, 2.104, 9.872], [7.604, 0.771, 9.151], [2.206, 4.398, 9.33], [4.516, 2.015, 8.746], [4.792, 2.715, 13.812], [9.978, 0.842, 7.69], [9.97, 1.032, 6.074], [5.452, 10.163, 7.79], [8.366, 7.775, 5.651], [2.735, 3.216, 10.374], [2.732, 6.909, 7.348], [0.575, 9.726, 11.729], [0.962, 0.732, 5.467], [0.257, 10.09, 14.524], [3.444, 0.666, 10.868], [0.774, 6.727, 12.349], [9.45, 2.54, 5.715], [2.49, 1.681, 7.204], [7.209, 7.823, 12.262], [7.912, 9.303, 5.992], [3.533, 9.84, 11.82], [6.437, 8.929, 9.926], [9.066, 6.73, 6.706], [6.286, 7.654, 10.952], [4.341, 6.862, 7.002], [4.889, 5.607, 6.097], [1.063, 9.484, 13.272], [9.337, 5.275, 6.024], [9.705, 3.667, 9.32], [2.601, 9.976, 13.17], [0.046, 7.358, 7.036], [2.667, 5.898, 9.83], [9.165, 4.554, 10.519], [7.828, 9.237, 7.626], [9.449, 9.511, 24.047], [1.275, 6.04, 21.675], [3.728, 7.672, 19.932], [0.062, 0.761, 23.767], [6.781, 7.76, 25.138], [5.629, 2.511, 25.577], [4.19, 2.509, 24.057], [2.821, 9.502, 25.519], [8.665, 9.515, 21.829], [0.377, 6.011, 25.583], [6.554, 1.962, 18.444], [5.63, 6.014, 25.577], [6.624, 5.956, 21.638], [1.375, 2.481, 21.553], [6.782, 4.261, 25.143], [2.82, 6.006, 25.531], [3.951, 9.485, 21.83], [0.063, 4.259, 23.77], [9.446, 2.511, 24.05], [2.431, 7.751, 21.516], [2.784, 0.759, 23.572], [5.31, 4.259, 23.761], [2.821, 2.501, 25.536], [6.0, 6.326, 18.448], [9.448, 6.011, 24.046], [3.466, 4.811, 19.827], [0.378, 2.508, 25.587], [0.967, 4.305, 19.843], [7.087, 0.807, 15.83], [6.114, 0.399, 20.595], [8.798, 4.504, 19.697], [5.168, 2.253, 20.109], [10.3, 5.949, 20.198], [4.16, 1.133, 16.305], [7.329, 7.868, 18.329], [5.311, 7.757, 23.752], [4.192, 6.007, 24.056], [2.787, 7.747, 23.571], [8.068, 2.515, 25.515], [7.861, 7.666, 21.503], [7.953, 6.42, 16.941], [3.87, 5.996, 21.995], [1.53, 7.756, 25.156], [1.528, 4.256, 25.163], [8.037, 4.261, 23.558], [8.766, 7.356, 19.682], [5.096, 6.041, 20.235], [8.037, 0.765, 23.558], [6.778, 0.762, 25.14], [9.177, 6.029, 21.898], [2.409, 0.568, 21.499], [8.068, 9.512, 25.508], [2.458, 4.302, 21.489], [3.924, 2.614, 21.77], [7.921, 0.891, 21.384], [2.785, 4.249, 23.579], [0.378, 9.509, 25.584], [4.194, 9.507, 24.049], [8.927, 1.263, 19.606], [1.53, 0.757, 25.158], [9.249, 2.564, 21.794], [0.065, 7.762, 23.762], [7.692, 4.219, 21.403], [5.63, 9.511, 25.57], [8.069, 6.015, 25.51], [1.381, 9.382, 21.732], [8.039, 7.759, 23.555], [6.382, 9.724, 18.239], [6.07, 4.163, 19.894], [5.308, 0.761, 23.755], [2.42, 4.23, 18.066], [4.831, 9.483, 19.744], [1.528, 1.719, 15.936], [4.438, 2.806, 15.694], [0.1, 6.105, 15.172], [8.674, 9.265, 17.469], [2.582, 0.885, 17.77], [6.09, 3.634, 16.158], [6.623, 9.572, 13.579], [6.308, 8.102, 20.293], [1.102, 7.402, 19.446], [0.951, 2.514, 18.251], [8.284, 5.427, 12.189], [7.696, 0.746, 17.536], [9.632, 0.799, 16.654], [0.029, 2.699, 16.231], [0.578, 4.564, 16.629], [4.831, 6.938, 11.212], [2.224, 7.867, 17.959], [3.757, 2.765, 18.414], [6.846, 1.256, 13.166], [8.312, 5.807, 14.467], [6.675, 2.522, 21.63], [8.547, 2.92, 16.975], [10.433, 5.549, 13.016], [3.551, 9.262, 18.022], [3.148, 4.016, 16.128], [0.889, 7.859, 13.533], [7.694, 2.756, 14.869], [1.081, 9.743, 17.622], [9.767, 2.996, 14.574], [7.178, 4.336, 17.96], [1.143, 7.691, 16.358], [3.658, 0.681, 19.838], [6.767, 8.128, 15.136], [10.271, 9.461, 16.339], [0.1, 2.248, 20.007], [1.012, 0.677, 19.953]]}, "structure_after_r2SCAN": {"cell_angstrom": [10.5, 10.5, 31.0], "elements": "O O O O O Si Si O Si Si Si O Si Si O O O Si O Si Si O O Si Si Si O O O O O Si O O O O O O O O Si O O O Si O O O O O O O O Si O O O Si Si O Si Si Si O Si O Si O O O O O Hf O O O Hf O Hf O O O O O O O Hf O O O Hf Hf O O O O Hf O O O O O O Hf Hf O Hf O Hf O O Hf O O Hf Hf O O Hf O Hf O Hf O Hf O Hf O O Hf O Hf O O Hf O O O O O O O Hf Hf O Nb Tm O Tm O Tm O O O Tm Nb O Nb O O Nb O O O O O O O O O Tm O O Tm O O O Nb Nb O", "tags": "101011000000111100101101001100010011001110100001010111001011010010110110211222221212112212212221212111111112222111222112211211122212121221211211111111111111111111111111111111111111", "positions_angstrom": [[8.926, 8.248, 14.8], [6.463, 9.793, 5.413], [10.368, 7.448, 11.151], [7.145, 3.904, 5.794], [6.999, 3.889, 12.654], [9.24, 0.786, 9.127], [5.062, 9.721, 6.251], [4.737, 3.018, 6.337], [2.286, 0.317, 6.331], [1.471, 7.931, 7.6], [6.609, 5.971, 8.686], [3.157, 4.156, 8.067], [3.217, 6.939, 11.003], [0.217, 8.862, 10.357], [1.153, 8.305, 9.161], [2.546, 6.506, 17.21], [5.326, 6.929, 8.312], [5.747, 4.28, 6.529], [5.015, 9.555, 12.4], [3.699, 2.698, 7.527], [7.679, 7.2, 15.161], [5.226, 2.687, 11.017], [3.79, 0.089, 5.695], [5.862, 2.736, 12.468], [8.681, 3.822, 6.362], [6.807, 9.943, 8.681], [9.564, 9.809, 9.747], [2.984, 8.572, 10.956], [4.597, 8.189, 6.142], [6.177, 4.528, 8.08], [0.676, 4.201, 8.706], [3.924, 2.116, 10.262], [8.748, 3.639, 7.982], [8.982, 10.395, 5.474], [2.276, 6.392, 12.211], [6.93, 6.319, 10.26], [1.889, 9.407, 7.043], [8.011, 6.479, 7.966], [9.774, 2.113, 9.873], [7.592, 0.786, 9.134], [2.198, 4.398, 9.326], [4.516, 2.015, 8.746], [4.641, 3.075, 13.514], [9.978, 0.842, 7.69], [9.97, 1.032, 6.074], [5.452, 10.163, 7.79], [8.366, 7.775, 5.651], [2.662, 3.178, 10.344], [2.732, 6.909, 7.348], [0.642, 9.824, 11.607], [0.962, 0.732, 5.467], [0.12, 10.318, 14.28], [3.491, 0.68, 10.875], [0.74, 6.848, 12.412], [9.45, 2.54, 5.715], [2.49, 1.681, 7.204], [7.157, 7.871, 12.311], [7.912, 9.303, 5.992], [3.556, 9.862, 11.83], [6.416, 8.958, 9.94], [9.066, 6.73, 6.706], [6.236, 7.714, 10.995], [4.341, 6.862, 7.002], [4.889, 5.607, 6.097], [1.055, 9.625, 13.163], [9.337, 5.275, 6.024], [9.712, 3.671, 9.308], [2.606, 10.07, 13.159], [0.046, 7.358, 7.036], [2.677, 5.884, 9.861], [9.181, 4.6, 10.471], [7.828, 9.237, 7.626], [9.223, 9.753, 23.598], [1.046, 6.25, 21.279], [3.448, 7.898, 19.453], [-0.164, 1.003, 23.318], [6.555, 8.002, 24.689], [5.403, 2.753, 25.128], [3.964, 2.751, 23.608], [2.595, 9.744, 25.07], [8.433, 9.742, 21.381], [0.151, 6.253, 25.134], [6.392, 2.199, 18.084], [5.404, 6.256, 25.128], [6.4, 6.198, 21.201], [1.184, 2.716, 21.118], [6.556, 4.503, 24.694], [2.594, 6.248, 25.082], [3.738, 9.714, 21.359], [-0.163, 4.501, 23.321], [9.221, 2.753, 23.6], [2.176, 7.984, 21.084], [2.558, 1.001, 23.123], [5.084, 4.501, 23.312], [2.595, 2.743, 25.087], [5.852, 6.48, 17.961], [9.222, 6.253, 23.597], [3.272, 5.017, 19.352], [0.152, 2.75, 25.138], [0.743, 4.538, 19.426], [7.194, 0.787, 15.493], [5.892, 0.63, 20.224], [8.592, 4.718, 19.298], [4.986, 2.486, 19.67], [10.084, 6.192, 19.78], [4.203, 1.347, 15.764], [7.082, 8.087, 17.815], [5.085, 7.999, 23.302], [3.966, 6.249, 23.607], [2.561, 7.989, 23.122], [7.842, 2.757, 25.066], [7.63, 7.897, 21.032], [8.126, 6.575, 16.646], [3.656, 6.242, 21.522], [1.304, 7.998, 24.707], [1.302, 4.498, 24.714], [7.811, 4.503, 23.109], [8.522, 7.56, 19.245], [4.903, 6.27, 19.765], [7.811, 1.007, 23.109], [6.552, 1.004, 24.691], [8.953, 6.269, 21.461], [2.203, 0.803, 21.06], [7.843, 9.754, 25.058], [2.255, 4.552, 21.028], [3.715, 2.864, 21.328], [7.712, 1.12, 20.962], [2.559, 4.491, 23.13], [0.153, 9.751, 25.135], [3.968, 9.749, 23.6], [8.714, 1.477, 19.182], [1.304, 0.999, 24.709], [9.046, 2.782, 21.367], [-0.161, 8.004, 23.313], [7.473, 4.462, 20.987], [5.404, 9.753, 25.121], [7.843, 6.257, 25.061], [1.19, 9.636, 21.418], [7.814, 8.001, 23.106], [6.265, 9.992, 17.899], [5.857, 4.405, 19.498], [5.082, 1.003, 23.306], [2.258, 4.44, 17.588], [4.649, 9.727, 19.34], [1.567, 2.012, 15.508], [4.306, 3.127, 15.386], [-0.352, 6.142, 15.185], [8.562, 9.478, 17.19], [2.647, 1.042, 17.205], [6.013, 3.849, 15.778], [6.575, 9.762, 13.71], [6.046, 8.274, 19.815], [0.886, 7.765, 19.226], [0.977, 2.623, 17.929], [8.244, 5.579, 12.052], [7.661, 0.978, 17.274], [9.676, 0.95, 16.501], [-0.032, 2.733, 15.932], [0.39, 4.617, 16.456], [4.807, 6.936, 11.253], [2.025, 8.16, 17.727], [3.724, 3.025, 17.778], [6.627, 1.412, 13.051], [7.991, 5.884, 14.284], [6.474, 2.756, 21.197], [8.397, 2.969, 16.694], [10.318, 5.726, 13.06], [3.507, 9.461, 17.597], [3.004, 4.4, 15.702], [0.9, 8.026, 13.536], [7.599, 2.846, 14.584], [1.165, 9.906, 17.027], [9.669, 3.187, 14.34], [7.037, 4.489, 17.612], [0.395, 7.758, 16.446], [3.444, 0.958, 19.367], [6.436, 8.184, 15.383], [10.071, 9.529, 15.996], [-0.063, 2.458, 19.602], [0.689, 0.819, 19.646]]}, "notes_on_the_results": {"known_limit": "Where our DFT code holds a lanthanide's 4f shell in the core, it uses pslibrary's PAW files with an added f projector. That projector was set by agreement with VASP, so a repeat in VASP isn't wholly independent. "}, "run_times": ["melt and quench of 2 cells with the learned potential PET-MAD, 64 runs (180 atoms): 2,581 to 5,042 s each on 4 vCPUs (AMD EPYC, Intel Xeon).", "r²SCAN relaxation in our DFT code, 128 runs (180 atoms): 157 to 736 s each on 16 vCPUs (AMD EPYC, Intel Xeon).", "HSE06 single point in our DFT code, 4 runs (180 atoms): 952 to 1,019 s each on 16 vCPUs (AMD EPYC)."]}